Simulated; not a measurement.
{"formula": "Li2Sn5", "space_group": "P4/mbm", "property": "plasma frequency and Fermi velocity", "method": {"name": "r²SCAN", "program": "The DFT code and BoltzTraP2 26.3.1", "known_error": "In our tests on 28 metals, its plasma frequencies missed the measured ones by 13% in the median and were mostly too high, most of all in the magnets Fe and FeSn, at 1.7 and 2.6 times the measured."}, "notes": ["BoltzTraP2 interpolated the bands from 15470 irreducible k-points. The sums over the Fermi surface are at 300 K, without spin–orbit coupling. The plasma frequency is Drude's, unscreened. All electrons are taken to have one mean free path λ, which isn't calculated. Correlations that make electrons heavier are left out.", "The remaining notes are on the crystal's structure and ground state.", "r²SCAN puts grey tin, the reference for Sn, about 0.1 eV per atom too far below white tin, the metal (against the real difference in Mehl et al., arXiv:2010.07168). So a metal's formation energy can be about 0.1 eV too high for each Sn atom, as our fit to measured intermetallics also finds, with a wide scatter. That changes its energy above the hull only where elemental Sn is a competing phase."], "values": {"plasma_frequency_eV": 7.55, "rms_fermi_velocity_1e5_m_per_s": 11.7, "resistivity_times_mean_free_path_1e-16_ohm_m2": 10.7, "lowest_plasma_frequency_eV": 7.46, "highest_plasma_frequency_eV": 7.74, "resistivity_times_mean_free_path_along_best_axis_1e-16_ohm_m2": 10.1, "resistivity_times_mean_free_path_along_worst_axis_1e-16_ohm_m2": 11.0}, "structure": {"cell": {"a": 10.269, "c": 3.115}, "sites": [["Li", "4g", 0.1749, 0.6749, 0], ["Sn", "2c", 0, 0.5, 0.5], ["Sn", "8j", 0.0687, 0.205, 0.5]], "relaxed_in": "r²SCAN", "starting_structure": "a measured one from the Crystallography Open Database"}, "ground_state": {"method": "r²SCAN", "program": "dft", "energy_above_hull_meV_per_atom": 37, "magnetic_order": "none"}, "notes_on_the_results": {"notes": ["The plasma frequency is 7.46 eV in the ab plane and 7.74 along c, with a root mean square of 7.55. On their own k-mesh, these sums have 0.38 states per eV and atom at the Fermi level.", "The resistivity times λ is 11.0 × 10⁻¹⁶ Ω m² in the ab plane and 10.1 along c, with a harmonic mean of 10.7."]}, "run_times": {"this_property": ["r²SCAN single point with band energies, 29 runs (14 atoms, 144 k-points): from 13 s (bands at 42 k-points) to 1.7 min (bands at 1,547 k-points) on 16 vCPUs (AMD EPYC), summing to 23 min.", "BoltzTraP2, band interpolation and Boltzmann transport, 6 runs (14 atoms): from 11 s (11 bands, 42 irreducible k-points) to 2.0 min (13 bands, 2,900 irreducible k-points) on 4 vCPUs (AMD EPYC), summing to 4.5 min.", "BoltzTraP2, band interpolation and Boltzmann transport, 2 runs (14 atoms, 13 bands): 5.1 min (7,553 irreducible k-points) and 18 min (15,470 irreducible k-points) on 32 vCPUs (Intel Xeon).", "Together these used 19 vCPU-hours."]}}